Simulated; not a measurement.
{"formula": "Ba2MgWO6", "space_group": "Fm-3m", "property": "relaxed structure and ground state", "method": {"name": "vdW-DF2", "program": "VASP 6.6.1", "in_general": "The crystal is relaxed with density functional theory in VASP, a plane-wave PAW code, using vdW-DF2, a nonlocal van der Waals functional, with spin. DFT starts from a learned potential's guess (PET-MAD or PET-OMat) where that lies near the starting structure, and from the starting structure too where the guess goes far. A few collinear magnetic orders are tried wherever a moment survives, and the relaxation keeps the starting symmetry unless such an order lowers it. All this is at 0 K, for perfectly ordered crystals, without zero-point energy, spin–orbit coupling or a Hubbard U. VASP gives the energies, forces and stresses, and our own optimiser moves the atoms and the cell, with the stress corrected for the finite cutoff."}, "values": {"volume_Å3_per_atom": 14.3, "density_g_per_cm3": 6.72, "formation_energy_eV_per_atom": -3.105, "band_gap_eV": 2.76, "least_direct_gap_eV": 2.81, "magnetic_order": "none"}, "structure": {"cell": {"a": 8.3}, "sites": [["Ba", "8c", 0.25, 0.25, 0.25], ["Mg", "4a", 0, 0, 0], ["W", "4b", 0.5, 0.5, 0.5], ["O", "24e", 0.262, 0, 0]], "relaxed_in": "vdW-DF2", "starting_structure": "a measured one from the Crystallography Open Database", "before_relaxation": {"space_group": "Fm-3m", "cell": {"a": 8.108}, "sites": [["Ba", "8c", 0.25, 0.25, 0.25], ["Mg", "4a", 0, 0, 0], ["W", "4b", 0.5, 0.5, 0.5], ["O", "24e", 0.262, 0, 0]]}}, "measured": ["Measured at an unlisted temperature: a = 8.108 Å (Day et al., Journal of Solid State Chemistry, 2011; COD 1563080). The relaxed volume is 7.3% larger. In the measured cell, the relaxed fractional coordinates put every atom within 0.01 Å of its measured place."], "notes_on_the_results": {"notes": ["Relaxed Ba₂MgWO₆: space group Fm-3m, 10 atoms in the primitive cell, 14.30 Å³ per atom, 6.72 g/cm³", "Neighbours: Ba has 12 O at 2.94 Å [BaO₁₂ cuboctahedron]. Mg has 6 O at 2.17 Å [MgO₆ octahedron]. W has 6 O at 1.98 Å [WO₆ octahedron]. O has 1 W at 1.98 Å, 1 Mg at 2.17 Å and 4 Ba at 2.94 Å. The shortest Ba–Mg distance is 3.59 Å and Ba–W 3.59 Å.", "Formation energy: −3.105 eV per atom, from bcc Ba (space group Im-3m), hcp Mg (space group P6_3/mmc), bcc W (space group Im-3m) and O₂ molecules.", "Magnetism: no moments survive from a start with parallel spins.", "Band gap (vdW-DF2): 2.76 eV, indirect, from Γ to X. The least direct gap is 2.81 eV, at X."]}, "run_times": {"this_calculation": ["VASP, vdW-DF2 single point, 2 runs (10 atoms): 34 s (5×5×5 k-mesh) and 39 s (3×3×3 k-mesh, spin-polarised, light settings) on 16 vCPUs (AMD EPYC).", "The learned potential PET-OMat, finite-difference Hessian to precondition DFT's relaxation (10 atoms): 10 s on 4 vCPUs (AMD EPYC).", "VASP, vdW-DF2 relaxation (10 atoms, 3×3×3 k-mesh, 3 steps): 47 s on 16 vCPUs (AMD EPYC).", "VASP, vdW-DF2 single point with band energies (10 atoms, 4×4×4 k-mesh, bands at 51 k-points): 1.9 min on 16 vCPUs (AMD EPYC).", "Together these used 63 vCPU-minutes."]}}